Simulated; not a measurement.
{"material": "amorphous SiO₂/largely crystalline HfO₂ with an oxide layer of 50% Ce and 50% In", "family": "dipole layers between amorphous silica and largely crystalline hafnia", "design": {"dopant": "Ce", "codopant": "In", "share": 50}, "added_cations_1e14_per_cm2": {"Ce": 3.63, "In": 3.63}, "method": "Learned potentials made this structure. NEP89 quenched the two films, and PET-MAD relaxed them, and then, with every mass set to 25 u, melted the middle of the stack at 5000 K, held it at 3200 K for 4.5 ps, cooled it to 1400 K in 9 ps and then to 100 K, and relaxed it. r²SCAN at 500 eV (PAW, Γ point, dipole correction) then relaxed it for up to 12 steps, towards 0.12 eV/Å. Atoms tagged 0 stayed where the potentials put them, and those tagged 2 moved as one body. The undoped stacks' and crystalline oxides' values were calculated beforehand in the DFT code, with the same PAW files. A threshold shift is the vacuum step of a blank, which is the same stack with a layer of HfO₂, less this stack's.", "check_against_measurements": "This method missed its check: for six elements, differences between mean shifts were 0.32 V off, where 0.25 was allowed and predicting no change gives 0.44. That supports a large change's direction, and not its size. The other quantities are unchecked. No measured shift was compared for Ce. No measured shift was compared for In.", "limits": "There is no silicon channel, gate metal or fixed charge, and the layer was put at the interface by hand. The potentials have no explicit long-range electrostatics. PET-MAD's energies favour large dipoles more than r²SCAN's do, so it probably exaggerates differences between layers. The slab's free faces can set its gap. The melt's height is fixed by an assumed volume for each oxide, which the added thickness mostly repeats.", "note": "This is one small glass. Its step scatters from glass to glass by 0.6 to 1.2 V, depending on the layer, so only the mean of many is a prediction. A state's shares are as the DFT code divides it among the atoms, and another division would give other shares.", "zero_of_the_shifts": "The blank only adds HfO₂ to HfO₂, which should shift nothing, yet its vacuum step lies 0.26 ± 0.05 V from that of the stack with no layer, for an unknown cause. So the zero of these shifts is unsure by about that much, and those from the blank were mostly more negative than the measured ones.", "threshold_shift_of_all_cells_V": {"mean": -0.339, "standard_error": 0.061, "cells": 121, "mean_from_the_stack_with_no_layer": -0.083}, "r2SCAN": {"vacuum_step_hafnia_less_silica_eV": -1.511, "slab_gap_eV": 1.071, "highest_filled_state_shares": {"O": 0.96, "Si": 0.02, "Hf": 0.0, "In": 0.02, "Ce": 0.0}, "lowest_empty_state_shares": {"O": 0.04, "Si": 0.0, "Hf": 0.0, "In": 0.0, "Ce": 0.96}, "threshold_shift_V": 0.115, "largest_force_left_eV_per_angstrom": 0.109, "dopants": {"Ce": {"effective_coordination_number": 4.61, "oxygen_bond_angstrom": 2.214, "share_of_its_oxygens_on_Si": 0.28, "share_of_its_oxygens_on_Hf": 0.78}, "In": {"effective_coordination_number": 4.66, "oxygen_bond_angstrom": 2.109, "share_of_its_oxygens_on_Si": 0.41, "share_of_its_oxygens_on_Hf": 0.65}}, "Si_O_Si_bridges": 42, "oxygens_on_one_Si": 13, "O_O_bonds": 0}, "structure_from_the_learned_potentials": {"cell_angstrom": [10.5, 10.5, 29.0], "elements": "O O Si O Si O O O O O Si Si O O O O O O O Si O O Si O O O O O Si O O O O Si O Si O Si O O Si O O O Si O O O Si O Si Si Si Si Si O O O O O O O O O Si Si Si Si O Si O Si O O O Hf O O O O O O O Hf Hf O O O O O Hf Hf O O O O O O Hf Hf O O Hf O Hf O O Hf Hf O Hf Hf O O Hf O Hf O O Hf O O O O O O Hf O Hf O O Hf O O O Hf O Hf Hf O O Hf Hf O O O In O O O O O Ce In O O Ce O In O O O Ce In O Ce", "tags": "1110110010000111110001001100101010111010100110110100000000110000011111112122121211122221112122111121111112211221122212222121222211221112112221121111111111111111111111", "positions_angstrom": [[4.431, 4.344, 11.07], [10.142, 4.377, 9.228], [2.191, 0.526, 9.336], [2.556, 7.418, 8.549], [9.072, 4.052, 10.504], [7.068, 0.512, 13.913], [2.048, 0.667, 7.722], [3.734, 3.728, 5.788], [1.437, 9.65, 9.581], [0.396, 8.59, 7.504], [4.088, 7.032, 8.199], [5.14, 9.681, 6.67], [4.251, 5.845, 7.111], [8.608, 2.282, 10.692], [5.038, 10.153, 12.075], [3.015, 1.506, 14.096], [0.642, 7.415, 10.174], [8.503, 5.09, 11.757], [7.866, 5.01, 7.399], [4.957, 4.532, 6.473], [5.914, 10.472, 7.871], [8.216, 0.005, 9.198], [1.022, 4.642, 8.362], [4.654, 8.32, 7.409], [6.291, 3.013, 12.574], [6.05, 9.181, 9.97], [7.579, 8.41, 7.7], [7.849, 2.363, 8.139], [5.227, 4.211, 12.46], [9.134, 9.117, 5.628], [9.309, 3.086, 17.932], [1.551, 3.405, 7.45], [7.534, 4.268, 9.727], [1.189, 8.236, 8.852], [0.402, 1.347, 12.679], [1.5, 7.416, 11.623], [5.997, 5.592, 12.873], [7.139, 3.821, 8.219], [0.516, 6.998, 12.825], [9.204, 5.132, 5.256], [3.452, 5.445, 10.373], [6.347, 9.361, 5.594], [3.873, 10.435, 5.996], [2.332, 4.869, 9.331], [5.202, 0.031, 10.501], [7.524, 7.031, 5.513], [4.168, 3.986, 13.741], [1.389, 1.691, 10.133], [2.306, 0.413, 6.138], [3.751, 0.384, 9.847], [7.704, 5.474, 5.851], [7.001, 9.549, 8.694], [0.225, 5.644, 5.644], [2.143, 3.384, 5.908], [7.676, 8.526, 6.075], [5.615, 3.677, 7.69], [6.231, 4.824, 5.444], [2.024, 1.841, 5.405], [4.573, 6.4, 9.599], [6.225, 1.292, 10.228], [0.423, 7.21, 5.188], [0.58, 5.734, 7.238], [1.295, 9.807, 5.473], [1.266, 4.502, 5.079], [0.193, 8.676, 5.913], [2.817, 3.081, 13.62], [7.667, 5.81, 12.936], [7.716, 1.524, 9.554], [2.308, 8.764, 11.99], [8.369, 8.271, 16.28], [10.373, 3.592, 11.54], [0.956, 2.393, 11.551], [9.215, 6.861, 22.086], [7.62, 6.798, 16.39], [7.465, 9.614, 23.86], [5.718, 8.325, 23.48], [9.24, 0.54, 18.338], [2.22, 4.342, 21.896], [5.431, 2.442, 18.856], [3.969, 1.931, 23.918], [6.229, 5.129, 17.977], [1.465, 4.888, 17.88], [9.639, 8.638, 15.446], [9.222, 3.083, 23.484], [0.467, 0.498, 22.385], [5.723, 4.333, 21.899], [0.471, 1.932, 23.913], [4.211, 10.33, 16.784], [4.781, 6.624, 15.931], [0.421, 0.263, 20.301], [9.216, 8.326, 23.478], [9.178, 9.541, 19.714], [3.962, 9.616, 23.854], [7.466, 7.174, 23.906], [4.045, 10.371, 20.095], [3.962, 5.062, 20.143], [7.614, 3.105, 19.874], [1.923, 0.093, 18.266], [7.467, 5.742, 22.38], [7.528, 1.77, 18.345], [0.348, 3.045, 20.014], [0.335, 8.318, 19.594], [5.959, 9.505, 19.706], [0.087, 6.016, 15.835], [2.062, 9.388, 19.791], [3.964, 7.176, 23.906], [3.967, 4.371, 23.852], [2.074, 4.284, 19.757], [0.519, 1.615, 18.567], [0.463, 9.617, 23.85], [3.966, 5.745, 22.38], [7.394, 6.821, 18.569], [4.812, 9.291, 14.629], [7.471, 1.929, 23.921], [3.968, 0.498, 22.392], [0.469, 4.372, 23.847], [3.94, 8.229, 16.891], [5.721, 9.584, 21.901], [2.218, 6.864, 22.082], [5.722, 3.08, 23.486], [2.22, 1.612, 22.098], [9.53, 2.256, 14.788], [5.717, 6.858, 22.089], [0.52, 5.589, 20.264], [2.215, 9.588, 21.896], [9.219, 4.337, 21.896], [2.22, 3.083, 23.482], [5.72, 1.608, 22.104], [6.034, 0.284, 15.889], [7.726, 7.426, 13.122], [9.218, 1.612, 22.1], [7.469, 0.495, 22.393], [9.202, 5.781, 18.334], [8.744, 8.395, 17.888], [2.15, 7.708, 16.21], [2.216, 8.328, 23.475], [1.514, 9.88, 14.55], [5.796, 4.192, 19.743], [0.466, 5.747, 22.374], [7.472, 4.37, 23.854], [9.211, 9.587, 21.899], [9.28, 4.31, 19.726], [0.934, 1.261, 14.677], [0.468, 7.176, 23.902], [2.667, 6.254, 11.504], [0.885, 1.964, 16.6], [0.792, 7.852, 14.601], [6.774, 2.081, 16.414], [7.544, 8.262, 20.069], [2.868, 7.936, 18.646], [7.958, 4.878, 14.304], [6.415, 0.059, 17.998], [8.177, 2.254, 13.192], [6.49, 9.026, 13.373], [7.396, 5.579, 20.251], [2.37, 3.032, 12.072], [10.373, 4.036, 16.096], [2.5, 2.545, 18.919], [3.857, 1.174, 18.334], [5.582, 8.001, 18.356], [7.16, 9.205, 15.786], [1.547, 3.453, 14.549], [6.156, 5.22, 15.719], [3.276, 9.931, 13.33], [7.478, 0.348, 20.252], [0.73, 6.876, 17.905]]}, "structure_after_r2SCAN": {"cell_angstrom": [10.5, 10.5, 29.0], "elements": "O O Si O Si O O O O O Si Si O O O O O O O Si O O Si O O O O O Si O O O O Si O Si O Si O O Si O O O Si O O O Si O Si Si Si Si Si O O O O O O O O O Si Si Si Si O Si O Si O O O Hf O O O O O O O Hf Hf O O O O O Hf Hf O O O O O O Hf Hf O O Hf O Hf O O Hf Hf O Hf Hf O O Hf O Hf O O Hf O O O O O O Hf O Hf O O Hf O O O Hf O Hf Hf O O Hf Hf O O O In O O O O O Ce In O O Ce O In O O O Ce In O Ce", "tags": "1110110010000111110001001100101010111010100110110100000000110000011111112122121211122221112122111121111112211221122212222121222211221112112221121111111111111111111111", "positions_angstrom": [[4.469, 4.308, 11.01], [10.152, 4.367, 9.224], [2.186, 0.516, 9.321], [2.556, 7.418, 8.549], [9.088, 4.039, 10.479], [7.098, 0.467, 13.781], [2.048, 0.667, 7.722], [3.734, 3.728, 5.788], [1.452, 9.634, 9.603], [0.396, 8.59, 7.504], [4.088, 7.032, 8.199], [5.14, 9.681, 6.67], [4.251, 5.845, 7.111], [8.613, 2.269, 10.666], [5.017, 10.124, 12.044], [3.068, 1.462, 14.003], [0.628, 7.371, 10.132], [8.561, 5.114, 11.682], [7.866, 5.01, 7.399], [4.957, 4.532, 6.473], [5.914, 10.472, 7.871], [8.216, 0.001, 9.204], [1.022, 4.642, 8.362], [4.654, 8.32, 7.409], [6.342, 2.983, 12.533], [6.05, 9.171, 9.966], [7.579, 8.41, 7.7], [7.849, 2.363, 8.139], [5.274, 4.169, 12.388], [9.134, 9.117, 5.628], [9.345, 3.032, 17.787], [1.551, 3.405, 7.45], [7.532, 4.251, 9.728], [1.189, 8.236, 8.852], [0.45, 1.286, 12.602], [1.466, 7.309, 11.579], [6.051, 5.542, 12.817], [7.139, 3.821, 8.219], [0.438, 6.865, 12.733], [9.204, 5.132, 5.256], [3.47, 5.416, 10.344], [6.347, 9.361, 5.594], [3.873, 10.435, 5.996], [2.346, 4.856, 9.306], [5.194, 0.02, 10.478], [7.524, 7.031, 5.513], [4.213, 3.939, 13.663], [1.364, 1.692, 10.07], [2.306, 0.413, 6.138], [3.744, 0.387, 9.837], [7.704, 5.474, 5.851], [7.001, 9.549, 8.694], [0.225, 5.644, 5.644], [2.143, 3.384, 5.908], [7.676, 8.526, 6.075], [5.615, 3.677, 7.69], [6.231, 4.824, 5.444], [2.024, 1.841, 5.405], [4.574, 6.406, 9.602], [6.223, 1.279, 10.222], [0.423, 7.21, 5.188], [0.58, 5.734, 7.238], [1.295, 9.807, 5.473], [1.266, 4.502, 5.079], [0.193, 8.676, 5.913], [2.864, 3.032, 13.529], [7.723, 5.778, 12.87], [7.706, 1.516, 9.537], [2.255, 8.645, 12.034], [8.41, 8.211, 16.103], [10.369, 3.546, 11.536], [0.969, 2.368, 11.498], [9.258, 6.793, 21.903], [7.651, 6.74, 16.209], [7.509, 9.546, 23.676], [5.761, 8.257, 23.297], [9.288, 0.483, 18.166], [2.263, 4.273, 21.713], [5.471, 2.389, 18.673], [4.012, 1.863, 23.735], [6.263, 5.068, 17.803], [1.48, 4.835, 17.696], [9.702, 8.594, 15.308], [9.265, 3.014, 23.301], [0.51, 0.429, 22.202], [5.766, 4.265, 21.716], [0.514, 1.863, 23.73], [4.263, 10.292, 16.646], [4.834, 6.534, 15.776], [0.46, 0.204, 20.123], [9.259, 8.258, 23.295], [9.213, 9.481, 19.536], [4.006, 9.547, 23.671], [7.51, 7.105, 23.723], [4.088, 10.315, 19.908], [4.006, 5.01, 19.958], [7.65, 3.054, 19.714], [1.951, 0.048, 18.088], [7.51, 5.674, 22.196], [7.591, 1.727, 18.189], [0.391, 3.01, 19.86], [0.372, 8.272, 19.397], [5.999, 9.45, 19.519], [0.13, 6.004, 15.689], [2.105, 9.338, 19.603], [4.008, 7.107, 23.722], [4.01, 4.302, 23.668], [2.116, 4.247, 19.581], [0.55, 1.569, 18.436], [0.506, 9.548, 23.667], [4.009, 5.676, 22.196], [7.43, 6.771, 18.395], [4.823, 9.161, 14.561], [7.514, 1.861, 23.738], [4.011, 0.429, 22.209], [0.512, 4.304, 23.664], [4.005, 8.183, 16.677], [5.764, 9.516, 21.718], [2.261, 6.796, 21.899], [5.765, 3.011, 23.303], [2.263, 1.543, 21.914], [9.572, 2.194, 14.688], [5.76, 6.789, 21.906], [0.561, 5.548, 20.078], [2.258, 9.519, 21.713], [9.263, 4.268, 21.713], [2.263, 3.015, 23.299], [5.764, 1.54, 21.921], [6.084, 0.24, 15.774], [7.761, 7.386, 13.066], [9.261, 1.544, 21.917], [7.512, 0.426, 22.21], [9.239, 5.733, 18.147], [8.76, 8.345, 17.711], [2.23, 7.639, 16.007], [2.259, 8.259, 23.292], [1.547, 9.848, 14.495], [5.835, 4.126, 19.576], [0.51, 5.678, 22.191], [7.515, 4.302, 23.671], [9.254, 9.519, 21.716], [9.317, 4.269, 19.55], [0.981, 1.216, 14.602], [0.511, 7.108, 23.718], [2.658, 6.172, 11.491], [0.951, 1.951, 16.485], [0.848, 7.81, 14.439], [6.828, 2.048, 16.249], [7.575, 8.207, 19.89], [2.888, 7.897, 18.442], [8.021, 4.817, 14.217], [6.503, -0.008, 17.813], [8.232, 2.165, 13.094], [6.497, 8.965, 13.28], [7.431, 5.526, 20.064], [2.396, 2.999, 11.99], [10.432, 4.014, 15.96], [2.545, 2.499, 18.79], [3.881, 1.136, 18.172], [5.615, 7.95, 18.167], [7.205, 9.144, 15.593], [1.6, 3.42, 14.453], [6.208, 5.124, 15.586], [3.292, 9.868, 13.278], [7.514, 0.294, 20.065], [0.778, 6.859, 17.72]]}, "run_times": ["melt and quench of 2 cells with the learned potential PET-MAD, 64 runs (166 atoms): 2,064 to 6,425 s each on 4 vCPUs (AMD EPYC, Intel Xeon).", "r²SCAN relaxation, 127 runs (166 atoms): 439 to 4,465 s each on 16 vCPUs (AMD EPYC, Intel Xeon).", "HSE06 single point, 4 runs (166 atoms): 802 to 1,595 s each on 16 vCPUs (AMD EPYC, Intel Xeon).", "r²SCAN relaxation, with no result as it passed its time limit: 21,604 s on 16 vCPUs (AMD EPYC)."]}